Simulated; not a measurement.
{"material": "amorphous Sc₂O₃ on monolayer WS₂", "family": "amorphous insulators on monolayer channels", "design": {"channel": "WS2", "host": "Sc", "guest": null, "share": 0.3, "nitrogen": 0}, "what": "one periodic stack of amorphous Sc₂O₃ and monolayer WS₂, with two interfaces", "formula": "Sc46W12H8O73S24", "method": "A stack is periodic, with one perfect trigonal prismatic sheet of 12 formula units between the two faces of a film of the insulator. The film was melted and quenched alone by the learned potential PET-MAD, with every mass set to 25 u, and four hydrogens on each face, which extra anions balance (two H₂O in an oxide). Restraints kept it within 21 Å, the anions apart, and each hydrogen on an anion near its face. That potential, with D3's dispersion, laid the sheet on the film and set the stack's height. Then r²SCAN+rVV10 relaxed its atoms for up to about eight steps at Γ, and r²SCAN at one other k-point lined up the sheet and the film's middle by the potentials at their atoms. The insulator's edges are medians over 6 cells of the glass alone, which PET-MAD quenched and r²SCAN relaxed. They are from PBE0 with 1/ε∞ of exact exchange, in one snapshot of PET-MAD's zero-point and 300 K vibrations. The sheet is cut from the 2H crystal, as r²SCAN+rVV10 relaxes that. Its edges are the free sheet's in HSE06, each moved as spin–orbit coupling moves r²SCAN's. The code is our DFT code, but for the crystal, the spin–orbit shifts and the glass's ε∞, which are VASP's.", "check_against_measurements": {"summary": "This method failed its check, against 20 barriers for holes by photoemission on MoS₂ and WS₂ of one or more layers. A change of insulator was 1.31 eV off (root mean square), where 0.5 was allowed and predicting no change gives 1.28. The values were 1.0 eV off, and the worst, one each of TiO₂ and ZnO, 2.5 eV. Three changes of channel on silica were 0.95 eV off, against 0.57. Six conduction edges by internal photoemission were from 0.4 eV too low to 1.4 eV too high. These figures are from before hydrogen was tethered to the anions in the melt. The channel's gap, which the barrier for electrons subtracts, is unchecked, as are the density, the permittivity and the bonds.", "properties": {}}, "caveats": ["The barriers rest on the dipoles of the film's faces, which the potential and the assumed amount of hydrogen set, and the standard errors leave that out. The potential feels no long-range field, and nothing keeps a film unpolarised. So a stack's barriers are for the film's middle, between faces whose own can differ by 2 eV. An insulator that is grown on a sheet may meet it quite differently, and its screening of the sheet's gap isn't included.", "A stack has a gap if r²SCAN gives it over 0.3 eV at its one k-point. The others are averaged in, and the mean is unsound if they are the majority.", "By our own rule, a cell is partly crystallised if its cations' strongest Bragg peak is over half a perfect crystal's. Glassy ones have 0.15 to 0.4 of it, and some lie between.", "The hybrid's gaps of these glasses can miss those of real films by about 2 eV either way. Silica's is 9.9 eV against a measured 8.9 (Afanas'ev and Stesmans, 2000).", "The quick quench leaves defects in some films, such as molecules of water, or silicon with under four anions."], "this_stack": {"electron_barrier_ev": 2.076, "hole_barrier_ev": 1.611, "r2scan_gap_at_one_k_point_ev": 2.315}, "mean_of_all_stacks": {"electron_barrier_ev": 2.327, "hole_barrier_ev": 1.36, "percent_with_a_gap": 100.0}, "partly_crystallised": false, "strongest_bragg_peak_of_the_cations": 0.425, "closest_pair_across_without_hydrogen": {"atoms": "S–O", "angstrom": 2.8}, "hydrogens_on_no_anion": 0, "oxygens_with_two_or_more_hydrogens": 0, "quench_ps": 14.7, "structure_from_learned_potential": {"lattice_angstrom": [[10.97, 0.0, 0.0], [-5.485, 9.5, 0.0], [0.0, 0.0, 21.673]], "sites_fractional": [["W", 0.1876, 0.6677, 0.0663], ["S", 0.8566, 0.3369, 0.9947], ["S", 0.8539, 0.334, 0.1388], ["W", 0.3535, 0.0003, 0.0671], ["S", 0.0203, 0.6682, 0.9945], ["S", 0.0226, 0.6685, 0.1392], ["W", 0.1879, 0.1678, 0.0671], ["S", 0.8564, 0.8372, 0.996], ["S", 0.8548, 0.8344, 0.138], ["W", 0.3546, 0.5009, 0.066], ["S", 0.0218, 0.1682, 0.9947], ["S", 0.0209, 0.1678, 0.1394], ["W", 0.52, 0.833, 0.0648], ["S", 0.1873, 0.5008, 0.9942], ["S", 0.1886, 0.5017, 0.1387], ["W", 0.5207, 0.3342, 0.0672], ["S", 0.1876, 0.0012, 0.9947], ["S", 0.1872, 0.0006, 0.139], ["W", 0.6881, 0.6676, 0.0665], ["S", 0.3541, 0.333, 0.9944], ["S", 0.3546, 0.3358, 0.1384], ["W", 0.8554, 0.0023, 0.0666], ["S", 0.5221, 0.6657, 0.9936], ["S", 0.5215, 0.6694, 0.1373], ["W", 0.6887, 0.169, 0.0655], ["S", 0.3532, 0.8344, 0.9941], ["S", 0.3553, 0.8343, 0.1383], ["W", 0.8551, 0.5021, 0.0673], ["S", 0.5199, 0.1665, 0.9955], ["S", 0.5226, 0.1674, 0.1381], ["W", 0.0219, 0.8343, 0.0671], ["S", 0.6873, 0.4998, 0.9951], ["S", 0.6872, 0.5014, 0.1395], ["W", 0.0216, 0.3347, 0.067], ["S", 0.6885, 0.0009, 0.9934], ["S", 0.6853, 0.001, 0.1361], ["Sc", 0.994, 0.3534, 0.543], ["Sc", 0.6056, 0.3805, 0.3873], ["O", 0.4914, 0.4104, 0.6962], ["O", 0.2445, 0.463, 0.6693], ["O", 0.1565, 0.0957, 0.6398], ["Sc", 0.4486, 0.4278, 0.4987], ["O", 0.3703, 0.1766, 0.2413], ["O", 0.2832, 0.2407, 0.465], ["Sc", 0.6515, 0.3627, 0.5668], ["Sc", 0.8995, 0.0459, 0.456], ["Sc", 0.0891, 0.8683, 0.494], ["O", 0.8574, 0.4466, 0.5379], ["Sc", 0.5769, 0.9015, 0.4341], ["Sc", 0.9572, 0.5642, 0.4564], ["O", 0.9504, 0.3723, 0.3148], ["O", 0.5353, 0.5206, 0.4192], ["Sc", 0.9455, 0.2892, 0.8402], ["O", 0.725, 0.8438, 0.4872], ["O", 0.8896, 0.8707, 0.3639], ["Sc", 0.7077, 0.3416, 0.8274], ["O", 0.4112, 0.212, 0.3683], ["O", 0.0156, 0.0012, 0.5114], ["Sc", 0.7816, 0.2383, 0.3638], ["Sc", 0.0944, 0.2552, 0.6632], ["O", 0.0743, 0.7965, 0.8306], ["Sc", 0.3701, 0.2124, 0.6646], ["O", 0.5832, 0.9956, 0.5176], ["O", 0.0376, 0.6694, 0.3677], ["O", 0.2517, 0.1327, 0.8415], ["O", 0.0454, 0.5598, 0.6922], ["Sc", 0.22, 0.2009, 0.3732], ["O", 0.7451, 0.1955, 0.8689], ["Sc", 0.4434, 0.9791, 0.5756], ["O", 0.9173, 0.4518, 0.8087], ["Sc", 0.4258, 0.3147, 0.7936], ["O", 0.5225, 0.285, 0.8704], ["Sc", 0.9918, 0.9055, 0.6634], ["O", 0.8047, 0.4116, 0.405], ["O", 0.1457, 0.3352, 0.8571], ["O", 0.0277, 0.1933, 0.3903], ["O", 0.6539, 0.4824, 0.7944], ["O", 0.1808, 0.961, 0.4116], ["Sc", 0.0727, 0.6483, 0.7773], ["O", 0.771, 0.4541, 0.6519], ["O", 0.4546, 0.9859, 0.4013], ["O", 0.7082, 0.7492, 0.7634], ["O", 0.3915, 0.5551, 0.5418], ["O", 0.1124, 0.5502, 0.5823], ["Sc", 0.883, 0.3572, 0.7056], ["O", 0.7316, 0.5708, 0.3451], ["Sc", 0.5991, 0.6401, 0.8392], ["O", 0.3929, 0.9407, 0.8504], ["O", 0.4039, 0.1283, 0.7429], ["O", 0.6992, 0.2491, 0.7465], ["Sc", 0.6908, 0.995, 0.8494], ["O", 0.4101, 0.4813, 0.8213], ["Sc", 0.264, 0.795, 0.387], ["Sc", 0.8899, 0.5426, 0.3128], ["Sc", 0.25, 0.9709, 0.7985], ["O", 0.7806, 0.9234, 0.2548], ["O", 0.4304, 0.6882, 0.7156], ["Sc", 0.4354, 0.5994, 0.3586], ["Sc", 0.5497, 0.0794, 0.7102], ["O", 0.3943, 0.3208, 0.5846], ["O", 0.6406, 0.2501, 0.3159], ["O", 0.6231, 0.767, 0.3621], ["Sc", 0.1102, 0.4128, 0.3718], ["O", 0.0135, 0.2919, 0.7499], ["O", 0.8596, 0.1625, 0.5084], ["Sc", 0.4339, 0.0935, 0.3038], ["O", 0.0848, 0.4619, 0.4593], ["Sc", 0.7336, 0.7079, 0.4196], ["O", 0.2379, 0.2661, 0.7389], ["Sc", 0.4379, 0.513, 0.6272], ["O", 0.2191, 0.6035, 0.8066], ["O", 0.8897, 0.2431, 0.6323], ["O", 0.9173, 0.7114, 0.7189], ["O", 0.3396, 0.7773, 0.5894], ["O", 0.1183, 0.2814, 0.5722], ["O", 0.2893, 0.0167, 0.5335], ["O", 0.7937, 0.7139, 0.8774], ["O", 0.1621, 0.7338, 0.4768], ["O", 0.3887, 0.7146, 0.4314], ["O", 0.5559, 0.2941, 0.4793], ["O", 0.9188, 0.7182, 0.2659], ["Sc", 0.0976, 0.1466, 0.8052], ["O", 0.0436, 0.979, 0.752], ["Sc", 0.7728, 0.7448, 0.5592], ["Sc", 0.194, 0.1599, 0.5471], ["O", 0.9693, 0.7744, 0.5915], ["O", 0.5474, 0.7861, 0.86], ["Sc", 0.0739, 0.8709, 0.3229], ["O", 0.8949, 0.0705, 0.8389], ["O", 0.259, 0.6262, 0.3295], ["O", 0.7571, 0.0471, 0.3853], ["O", 0.5177, 0.1663, 0.6258], ["O", 0.8844, 0.7032, 0.4751], ["O", 0.5945, 0.9719, 0.6433], ["Sc", 0.635, 0.8305, 0.6953], ["O", 0.6406, 0.6742, 0.6423], ["Sc", 0.9158, 0.0416, 0.3212], ["Sc", 0.6994, 0.5634, 0.7082], ["Sc", 0.4035, 0.7838, 0.7956], ["O", 0.6018, 0.9568, 0.7642], ["O", 0.2705, 0.8236, 0.734], ["Sc", 0.2535, 0.6606, 0.6629], ["Sc", 0.3851, 0.105, 0.4507], ["O", 0.522, 0.5852, 0.2721], ["O", 0.2765, 0.396, 0.3518], ["Sc", 0.2551, 0.4605, 0.7668], ["Sc", 0.7585, 0.0517, 0.5842], ["Sc", 0.7361, 0.7238, 0.2869], ["O", 0.265, 0.8936, 0.3045], ["Sc", 0.9087, 0.806, 0.7976], ["O", 0.1051, 0.0684, 0.3008], ["O", 0.6441, 0.537, 0.5463], ["Sc", 0.9568, 0.5882, 0.6119], ["O", 0.8325, 0.9349, 0.6307], ["Sc", 0.27, 0.6389, 0.5151], ["H", 0.2393, 0.6341, 0.2869], ["H", 0.4759, 0.4968, 0.2503], ["H", 0.7318, 0.9428, 0.2226], ["H", 0.2712, 0.1463, 0.2448], ["H", 0.2189, 0.3741, 0.8877], ["H", 0.8385, 0.6846, 0.9073], ["H", 0.4606, 0.1994, 0.8919], ["H", 0.3681, 0.9129, 0.8931]]}, "structure_after_r2scan": {"lattice_angstrom": [[10.97, 0.0, 0.0], [-5.485, 9.5, 0.0], [0.0, 0.0, 21.673]], "sites_fractional": [["W", 0.2355, 0.679, 0.0656], ["S", 0.9056, 0.3478, 0.992], ["S", 0.9021, 0.3455, 0.1372], ["W", 0.4025, 0.0131, 0.066], ["S", 0.0699, 0.6794, 0.9926], ["S", 0.0694, 0.679, 0.1383], ["W", 0.236, 0.1792, 0.0659], ["S", 0.9059, 0.8488, 0.9937], ["S", 0.9042, 0.8479, 0.1374], ["W", 0.4031, 0.5131, 0.0654], ["S", 0.0704, 0.1796, 0.9931], ["S", 0.0687, 0.1792, 0.1382], ["W", 0.5693, 0.8461, 0.064], ["S", 0.2369, 0.5134, 0.993], ["S", 0.2364, 0.5128, 0.1383], ["W", 0.5681, 0.3455, 0.0656], ["S", 0.2366, 0.0131, 0.9929], ["S", 0.2347, 0.011, 0.1377], ["W", 0.7376, 0.6806, 0.0651], ["S", 0.4017, 0.3459, 0.9931], ["S", 0.4026, 0.3471, 0.1379], ["W", 0.9032, 0.0136, 0.0649], ["S", 0.5698, 0.6779, 0.9926], ["S", 0.5711, 0.6818, 0.1368], ["W", 0.7359, 0.1809, 0.0635], ["S", 0.4011, 0.8458, 0.9932], ["S", 0.4038, 0.8459, 0.1378], ["W", 0.9039, 0.5131, 0.0652], ["S", 0.5674, 0.179, 0.9931], ["S", 0.5707, 0.1799, 0.1378], ["W", 0.0701, 0.8457, 0.0654], ["S", 0.736, 0.5116, 0.9931], ["S", 0.7362, 0.5126, 0.1376], ["W", 0.0702, 0.3464, 0.0654], ["S", 0.7358, 0.0126, 0.9913], ["S", 0.7352, 0.0155, 0.1352], ["Sc", 0.9796, 0.3502, 0.5425], ["Sc", 0.5934, 0.3743, 0.3886], ["O", 0.4762, 0.4101, 0.6972], ["O", 0.2311, 0.4617, 0.6683], ["O", 0.1415, 0.0944, 0.6406], ["Sc", 0.4345, 0.4233, 0.4986], ["O", 0.3793, 0.174, 0.2402], ["O", 0.2698, 0.2351, 0.4654], ["Sc", 0.6366, 0.3597, 0.5678], ["Sc", 0.8857, 0.0396, 0.4555], ["Sc", 0.0766, 0.8659, 0.4944], ["O", 0.8426, 0.4426, 0.5386], ["Sc", 0.5644, 0.8979, 0.4346], ["Sc", 0.9458, 0.5624, 0.4575], ["O", 0.9386, 0.3718, 0.3166], ["O", 0.5234, 0.5169, 0.4195], ["Sc", 0.9324, 0.2894, 0.8387], ["O", 0.7109, 0.8406, 0.487], ["O", 0.8792, 0.865, 0.3651], ["Sc", 0.6943, 0.341, 0.828], ["O", 0.3982, 0.2065, 0.3688], ["O", 0.0012, 0.9974, 0.512], ["Sc", 0.7748, 0.2352, 0.368], ["Sc", 0.0796, 0.2544, 0.663], ["O", 0.0562, 0.7935, 0.8318], ["Sc", 0.3551, 0.2115, 0.6654], ["O", 0.5687, 0.9948, 0.5172], ["O", 0.0262, 0.6669, 0.3695], ["O", 0.2374, 0.1328, 0.8419], ["O", 0.029, 0.5573, 0.6918], ["Sc", 0.2063, 0.1933, 0.3738], ["O", 0.7339, 0.1954, 0.8692], ["Sc", 0.4304, 0.9763, 0.5767], ["O", 0.9026, 0.4503, 0.8083], ["Sc", 0.4111, 0.3123, 0.7947], ["O", 0.5058, 0.272, 0.8697], ["Sc", 0.9781, 0.9037, 0.6642], ["O", 0.7938, 0.409, 0.4071], ["O", 0.1311, 0.3356, 0.8565], ["O", 0.0122, 0.1877, 0.3888], ["O", 0.6383, 0.4822, 0.7965], ["O", 0.1683, 0.9586, 0.4122], ["Sc", 0.0549, 0.647, 0.7771], ["O", 0.7556, 0.4532, 0.6524], ["O", 0.4416, 0.982, 0.4011], ["O", 0.6924, 0.7494, 0.7634], ["O", 0.3765, 0.5497, 0.5413], ["O", 0.0985, 0.548, 0.582], ["Sc", 0.8667, 0.3552, 0.7049], ["O", 0.721, 0.5649, 0.3469], ["Sc", 0.5822, 0.6405, 0.8389], ["O", 0.3757, 0.9416, 0.8495], ["O", 0.3877, 0.1264, 0.743], ["O", 0.6843, 0.2482, 0.7471], ["Sc", 0.6771, 0.9943, 0.848], ["O", 0.3938, 0.4785, 0.8227], ["Sc", 0.2505, 0.7888, 0.3879], ["Sc", 0.8791, 0.5354, 0.3152], ["Sc", 0.2297, 0.9691, 0.7974], ["O", 0.7686, 0.909, 0.2518], ["O", 0.4142, 0.6854, 0.717], ["Sc", 0.4234, 0.5941, 0.3587], ["Sc", 0.5342, 0.079, 0.7104], ["O", 0.3806, 0.3182, 0.5848], ["O", 0.6312, 0.2422, 0.3205], ["O", 0.6124, 0.7605, 0.3607], ["Sc", 0.0997, 0.4084, 0.3722], ["O", 0.9981, 0.29, 0.7483], ["O", 0.8457, 0.1587, 0.5069], ["Sc", 0.4265, 0.0853, 0.308], ["O", 0.0735, 0.4592, 0.4596], ["Sc", 0.7211, 0.7026, 0.4201], ["O", 0.2243, 0.2657, 0.7389], ["Sc", 0.4241, 0.5109, 0.6269], ["O", 0.2028, 0.6019, 0.8055], ["O", 0.875, 0.2424, 0.6311], ["O", 0.9013, 0.7102, 0.721], ["O", 0.3292, 0.7738, 0.5899], ["O", 0.1038, 0.2785, 0.572], ["O", 0.2749, 0.0131, 0.5345], ["O", 0.7746, 0.7211, 0.879], ["O", 0.1508, 0.732, 0.4775], ["O", 0.3773, 0.7109, 0.4315], ["O", 0.5418, 0.2901, 0.4802], ["O", 0.9058, 0.7088, 0.2661], ["Sc", 0.084, 0.147, 0.8049], ["O", 0.0365, 0.9776, 0.7532], ["Sc", 0.7592, 0.7422, 0.5595], ["Sc", 0.1797, 0.1564, 0.5478], ["O", 0.9552, 0.7721, 0.5929], ["O", 0.5297, 0.7864, 0.8603], ["Sc", 0.0617, 0.8648, 0.3233], ["O", 0.8803, 0.0684, 0.8362], ["O", 0.2456, 0.6201, 0.3301], ["O", 0.7428, 0.0385, 0.3837], ["O", 0.5038, 0.1653, 0.6265], ["O", 0.8719, 0.7001, 0.4764], ["O", 0.5814, 0.9716, 0.6431], ["Sc", 0.6187, 0.8288, 0.6953], ["O", 0.626, 0.6725, 0.6425], ["Sc", 0.9024, 0.0324, 0.3206], ["Sc", 0.6842, 0.5626, 0.7091], ["Sc", 0.3863, 0.7838, 0.7961], ["O", 0.5855, 0.9551, 0.7638], ["O", 0.2529, 0.822, 0.7335], ["Sc", 0.2373, 0.6579, 0.663], ["Sc", 0.3727, 0.1006, 0.452], ["O", 0.5094, 0.5735, 0.2726], ["O", 0.2654, 0.3902, 0.3533], ["Sc", 0.2436, 0.4622, 0.7657], ["Sc", 0.7462, 0.0508, 0.5844], ["Sc", 0.7229, 0.7107, 0.2875], ["O", 0.2534, 0.8876, 0.3056], ["Sc", 0.8934, 0.8078, 0.7988], ["O", 0.0922, 0.0615, 0.3006], ["O", 0.6301, 0.5347, 0.5465], ["Sc", 0.9414, 0.5847, 0.6113], ["O", 0.8189, 0.9335, 0.6315], ["Sc", 0.2576, 0.6356, 0.5156], ["H", 0.2236, 0.6285, 0.2877], ["H", 0.4621, 0.481, 0.2541], ["H", 0.6836, 0.9114, 0.2434], ["H", 0.2818, 0.151, 0.2418], ["H", 0.2127, 0.3824, 0.8826], ["H", 0.8171, 0.6827, 0.9055], ["H", 0.4427, 0.1805, 0.8865], ["H", 0.3561, 0.9162, 0.8925]]}, "definitions": "The barrier for holes is the channel's valence edge less the insulator's, and that for electrons is the insulator's conduction edge less the channel's. By our own rule, the glass's valence edge passes over one filled level for every 20 anions, which in oxides usually puts it 0.2 to 0.7 eV under the highest, and with nitrogen can put it further. Its conduction edge passes over up to as many empty levels that are spread over fewer than ten atoms.", "run_times": ["r²SCAN and HSE06 on the channel in our DFT code, 2 runs (3 to 12 atoms): 22 to 28 s each on 16 vCPUs (AMD EPYC, Intel Xeon).", "melt, quench and vibrations of the glass with PET-MAD, 6 runs (105 atoms): 959 to 2,937 s each on 4 vCPUs (AMD EPYC, Intel Xeon).", "r²SCAN relaxation of the glass in our DFT code, 6 runs (105 atoms): 75 to 466 s each on 16 vCPUs (AMD EPYC, Intel Xeon).", "levels of the glass in our DFT code, once with HSE06 and twice with dielectric-dependent PBE0, 6 runs (105 atoms): 253 to 497 s each on 16 vCPUs (AMD EPYC).", "melt and quench of the film with PET-MAD, 16 runs (127 atoms): 1,315 to 2,535 s each on 4 vCPUs (AMD EPYC, Intel Xeon).", "relaxation of the sheet on the film with PET-MAD and D3, 16 runs (163 atoms): 338 to 581 s each on 4 vCPUs (AMD EPYC).", "r²SCAN+rVV10 relaxation of the stack in our DFT code, 16 runs (163 atoms): 59 to 122 s each on 16 vCPUs (AMD EPYC, Intel Xeon)."]}